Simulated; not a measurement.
{"formula": "TiRh2", "space_group": "Pnma", "property": "optical response and colour of a metal", "method": {"name": "r²SCAN", "program": "dft", "known_error": "In our tests on 21 metals, its reflectance near 633 nm missed the measured one by 4 percentage points in the median, but by 19 to 28 in copper, TiN and AuAl₂, and in an earlier test by 38 in VN."}, "notes": ["The spectrum is that of independent particles, without local fields or spin–orbit coupling. The free electrons' damping isn't calculated, but taken as 0.1 eV. The transitions between bands are smeared by 0.1 eV, and their lifetimes, which would smooth peaks and dips, are left out.", "A reflectance is a flat surface's at normal incidence, and the colour is that of its mirror reflection in daylight. They and ε are means over polarisations. The film is free-standing and has that mean ε, and the sunlight is AM1.5G. The sphere is far smaller than the wavelength, and a value for a range is a mean over photon energy. The dip is the lowest clear local minimum from 390 to 750 nm, and its place is only rough.", "The lowest plasmon is taken as the first energy at which ε₁ rises through zero with an ε₂ under 2, or under 5 if that zero is sharp. The strongest peak of energy loss can lie far higher. Over 8 eV ε₁ often grazes zero, so the plasmon can be many eV wide, and another zero could have counted. Its energy hasn't been tested against measurement."], "values": {"unscreened_plasma_energy_of_free_electrons_eV": 2.37, "least_unscreened_plasma_energy_over_polarisations_eV": 2.11, "polarisation_of_plasmon_and_onset": "along b", "lowest_plasmon_eV": 10.49, "interband_onset_eV": null, "reflectance_percent": {"450 nm": 58, "550 nm": 55, "633 nm": 57, "650 nm": 57}, "permittivity_at_633_nm": {"ε1": 8.6, "ε2": 29}, "dip_in_reflectance": {"wavelength_nm": 540, "reflectance_percent": 55}, "interband_ε2": {"0.5 eV": 95, "0.75 eV": 52, "1 eV": 44, "1.25 eV": 43, "1.5 eV": 36, "2 eV": 29, "3 eV": 33, "5 eV": 10}, "colour_CIELAB": {"L*": 80, "a*": 1, "b*": -2, "C*": 3}, "sunlight_absorbed_by_an_opaque_piece_percent": 40, "daylight_through_a_10_nm_film_percent": 14, "width_of_hyperbolic_range_eV": 0.0, "absorption_of_a_small_sphere_in_water_um2_per_um3": {"400 to 700 nm": 7.6, "700 to 1350 nm": 3.4}, "mean_interband_ε2_from_800_to_2500_nm": 50}, "structure": {"cell": {"a": 5.28, "b": 4.132, "c": 7.831}, "sites": [["Ti", "4c", 0.1858, 0.25, 0.1056], ["Rh", "4c", 0.0438, 0.25, 0.7817], ["Rh", "4c", 0.1678, 0.25, 0.4372]], "relaxed_in": "r²SCAN", "starting_structure": "a calculated one from the Open Quantum Materials Database"}, "ground_state": {"method": "r²SCAN", "program": "dft", "energy_above_hull_meV_per_atom": 0, "magnetic_order": "none"}, "notes_on_the_results": {"notes": ["The free electrons' plasma energy is 2.37 eV (2.5 along a, 2.5 along b and 2.1 along c). The plasmon is given for light polarised along b, where the crystal conducts best. That polarisation's ε₁ first rises through zero at 0.63 eV, but with an ε₂ of 45 that is too damped to count as a plasmon. The lowest zero that is sharp, or has little loss, is the plasmon at 10.49 eV.", "For light polarised along b, the ε₂ of the transitions between bands is already over 1 at 0.3 eV, the lowest energy that is looked at, so no onset is given. A clear window, in which it stays under 1 just above the plasmon, is looked for only where the plasmon lies under 5 eV.", "At 633 nm, depending on the polarisation, it reflects 55% along a, 56% along b and 59% along c, a contrast of 3 points by the unrounded values.", "The absorption of a small sphere of it in water has no strong, clear peak between 0.5 and 5 eV, but rises to 43 μm² per μm³ by 5 eV. The sphere's plasmon needs ε₁ near −3.5 and a small ε₂.", "From 0.3 eV, the lowest energy that is looked at, to 0.89 eV, ε₁ is negative for one polarisation and positive for another, and that is the widest of several such stretches. But to count as hyperbolic it has to be larger in size than ε₂ in both, and no such range is 0.05 eV wide. Within that stretch it comes nearest at 0.76 eV, where ε is −17 + 47i along a, 14 + 35i along b and 14 + 76i along c."]}, "run_times": {"this_property": ["r²SCAN single point with independent-particle optics (12 atoms, 336 k-points, 168-point k-mesh for the optics, 207 bands, k·p interpolation between the k-points): 2.2 min on 4 vCPUs (AMD EPYC)."]}}